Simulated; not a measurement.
{"material": "amorphous SiO₂/largely crystalline HfO₂ with an oxide layer of 75% P and 25% Nb", "family": "dipole layers between amorphous silica and largely crystalline hafnia", "design": {"dopant": "Nb", "codopant": "P", "share": 75}, "added_cations_1e14_per_cm2": {"Nb": 1.81, "P": 5.44}, "method": "Learned potentials made this structure. NEP89 quenched the two films, and PET-MAD relaxed them, and then, with every mass set to 25 u, melted the middle of the stack at 5000 K, held it at 3200 K for 4.5 ps, cooled it to 1400 K in 9 ps and then to 100 K, and relaxed it. r²SCAN at 500 eV (PAW, Γ point, dipole correction) then relaxed it for up to 12 steps, towards 0.12 eV/Å. Atoms tagged 0 stayed where the potentials put them, and those tagged 2 moved as one body. The undoped stacks' and crystalline oxides' values were calculated beforehand in the DFT code, with the same PAW files. A threshold shift is the vacuum step of a blank, which is the same stack with a layer of HfO₂, less this stack's. Each film's order is measured by the strongest Bragg peak of its outermost 12 cations, which is 1 in a perfect crystal. With only that many atoms, even a glass has a sizeable peak by chance. They are mostly atoms that are held during the melt, so either film can be less ordered nearer the layer. A cell counts only if a chain of bonds to oxygen joins the silica to the hafnia. By our own rule, a bond is within 1.25 times the sum of two covalent radii, or 3.1 Å for Ag, Cd, Hg, Tl, Pb, Bi and Po. This test wasn't applied to the blank's cells, or to those of the check against measurements. In trials with P alone, no chain of bonds joined the silica to the hafnia in 3 of 16 cells. The shift of such a cell is that of two separate faces with the oxide between them, and not of a bonded gate stack.", "check_against_measurements": "This method missed its check: for six elements, differences between mean shifts were 0.32 V off, where 0.25 was allowed and predicting no change gives 0.44. That supports a large change's direction, and not its size. The other quantities are unchecked. No measured shift was compared for Nb. No measured shift was compared for P.", "limits": "There is no silicon channel, gate metal or fixed charge, and the layer was put at the interface by hand. The potentials have no explicit long-range electrostatics. PET-MAD's energies favour large dipoles more than r²SCAN's do, so it probably exaggerates differences between layers. The slab's free faces can set its gap. The melt's height is fixed by an assumed volume for each oxide, which the added thickness mostly repeats.", "zero_of_the_shifts": "The blank only adds HfO₂ to HfO₂, which should shift nothing, yet its vacuum step lies 0.26 ± 0.05 V from that of the stack with no layer, for an unknown cause. So the zero of these shifts is unsure by about that much, and those from the blank were mostly more negative than the measured ones.", "threshold_shift_of_all_cells_V": {"mean": -0.595, "standard_error": 0.086, "cells": 114, "mean_from_the_stack_with_no_layer": -0.318}, "r2SCAN": {"vacuum_step_hafnia_less_silica_eV": -2.778, "slab_gap_eV": 2.307, "highest_filled_state_shares": {"O": 0.96, "Si": 0.03, "Hf": 0.01, "P": 0.0, "Nb": 0.0}, "lowest_empty_state_shares": {"O": 0.3, "Si": 0.0, "Hf": 0.04, "P": 0.02, "Nb": 0.64}, "threshold_shift_V": 0.917, "largest_force_left_eV_per_angstrom": 0.675, "dopants": {"Nb": {"effective_coordination_number": 5.4, "oxygen_bond_angstrom": 1.968, "share_of_its_oxygens_on_Si": 0.17, "share_of_its_oxygens_on_Hf": 0.5}, "P": {"effective_coordination_number": 3.75, "oxygen_bond_angstrom": 1.535, "share_of_its_oxygens_on_Si": 0.09, "share_of_its_oxygens_on_Hf": 0.65}}, "strongest_Bragg_peak_of_the_outermost": {"Hf": 1.0, "Si": 0.53}, "fewest_bonds_to_cut_to_part_the_films": 4, "Si_O_Si_bridges": 45, "oxygens_on_one_Si": 6, "O_O_bonds": 0}, "structure_from_the_learned_potentials": {"cell_angstrom": [10.5, 10.5, 30.0], "elements": "O O O O Si O Si O O O O O Si O O Si Si Si O Si Si O O O Si O Si O O Si O O O Si O O O O O Si Si O O Si O O O O O Si Si O O O O O O Si Si O Si O O O Si Si O O Si O O Si O Hf Hf O O O O O O O O O O O O Hf O O Hf Hf O O O Hf Hf O O Hf O Hf Hf O Hf Hf Hf Hf O O Hf O Hf O O O O O O O O O O Hf O O O O Hf Hf Hf Hf O O O O Hf O Hf O O Hf O O P O O O P O O O O O Nb Nb O P O O O O O P O O P P O O O O", "tags": "0100111100100001010001101111000100100000111011001000101111110001101011012121122222111221122212221112111211211122221211112111212221121222222121111111111111111111111111111111", "positions_angstrom": [[7.958, 3.794, 7.556], [6.35, 8.648, 9.866], [5.118, 6.359, 5.256], [9.864, 5.05, 6.005], [2.908, 9.552, 9.55], [1.029, 2.804, 9.801], [3.41, 4.013, 10.662], [6.217, 10.353, 11.863], [9.252, 0.925, 7.708], [0.346, 1.408, 5.574], [4.771, 4.603, 11.284], [6.62, 9.999, 7.57], [1.799, 3.466, 8.518], [5.679, 4.941, 7.345], [5.818, 0.955, 5.397], [1.327, 5.12, 12.49], [1.825, 1.175, 6.252], [6.821, 8.929, 11.383], [1.164, 7.209, 6.463], [4.845, 2.131, 5.948], [5.746, 4.946, 5.712], [6.503, 3.768, 9.598], [6.377, 2.449, 11.74], [1.703, 10.051, 6.258], [1.842, 1.782, 10.793], [8.659, 6.653, 13.132], [7.758, 6.508, 11.822], [7.285, 4.926, 11.916], [5.318, 7.782, 7.586], [0.31, 5.913, 7.037], [3.46, 8.271, 5.911], [1.068, 1.821, 12.241], [8.858, 8.914, 8.736], [5.643, 9.071, 8.519], [2.762, 8.462, 10.776], [2.117, 8.838, 8.336], [7.311, 4.863, 5.247], [4.976, 3.59, 5.196], [1.847, 2.175, 7.54], [2.095, 8.552, 6.738], [9.458, 7.486, 9.36], [0.583, 9.245, 12.063], [7.592, 0.787, 9.817], [9.296, 1.217, 6.078], [10.31, 4.693, 12.742], [3.286, 3.937, 9.036], [4.357, 10.012, 8.837], [9.771, 6.56, 8.062], [8.38, 6.705, 10.325], [6.4, 3.652, 8.029], [5.002, 7.804, 5.986], [8.697, 2.614, 5.502], [0.347, 7.507, 10.197], [8.28, 0.032, 5.528], [10.0, 0.206, 10.332], [8.571, 1.106, 12.25], [2.134, 4.893, 11.107], [8.928, 0.069, 9.095], [7.176, 1.101, 11.383], [1.476, 6.767, 12.558], [6.719, 10.214, 5.933], [3.318, 1.574, 5.674], [5.481, 2.404, 7.458], [2.023, 3.926, 13.487], [9.688, 10.138, 11.932], [8.514, 4.124, 6.06], [2.209, 0.402, 10.074], [6.064, 8.851, 5.308], [6.242, 3.944, 11.164], [8.439, 9.088, 11.598], [1.253, 4.799, 7.769], [1.31, 7.972, 11.429], [6.297, 2.436, 22.98], [8.76, 9.144, 20.684], [7.762, 2.433, 24.373], [2.048, 8.974, 19.453], [10.13, 4.226, 21.128], [1.044, 5.936, 22.984], [1.044, 9.44, 22.98], [1.047, 2.439, 22.99], [9.02, 9.449, 22.783], [3.808, 7.69, 24.739], [8.633, 7.737, 19.046], [10.232, 2.464, 19.292], [3.272, 2.478, 11.158], [6.614, 4.181, 24.802], [3.771, 9.45, 22.784], [0.924, 0.791, 19.391], [4.962, 4.171, 21.102], [3.806, 4.188, 24.75], [5.184, 7.684, 23.274], [7.767, 5.933, 24.372], [2.226, 2.55, 19.12], [1.369, 7.688, 24.792], [9.022, 2.437, 22.791], [5.178, 0.686, 23.272], [6.169, 4.066, 19.223], [5.149, 9.386, 19.12], [9.776, 10.339, 13.654], [10.428, 0.689, 23.275], [4.974, 0.701, 21.073], [5.303, 7.658, 17.804], [3.777, 9.548, 20.661], [6.62, 7.684, 24.798], [3.79, 5.834, 20.688], [6.133, 0.808, 19.23], [7.767, 9.438, 24.369], [3.554, 2.486, 20.718], [7.672, 0.395, 20.519], [0.799, 7.585, 17.707], [2.516, 5.936, 24.369], [6.294, 9.435, 22.984], [2.515, 2.437, 24.378], [9.054, 4.188, 24.746], [2.462, 0.674, 20.714], [1.363, 0.686, 24.802], [6.978, 5.293, 14.967], [5.164, 5.988, 19.149], [9.855, 5.57, 18.833], [7.651, 4.495, 20.478], [9.054, 0.685, 24.748], [10.208, 7.7, 21.174], [2.427, 4.272, 20.781], [8.791, 6.19, 20.69], [6.611, 0.686, 24.798], [2.119, 6.407, 19.466], [3.805, 0.689, 24.746], [1.366, 4.19, 24.804], [10.432, 7.689, 23.271], [8.783, 2.365, 20.641], [0.829, 4.243, 19.443], [10.43, 4.185, 23.278], [7.543, 7.693, 21.233], [9.021, 5.939, 22.787], [9.059, 7.69, 24.74], [3.774, 5.934, 22.786], [2.516, 9.441, 24.368], [3.772, 2.441, 22.792], [5.179, 4.182, 23.278], [8.312, 3.007, 14.199], [6.295, 5.932, 22.987], [8.9, 4.973, 14.121], [4.354, 7.7, 21.151], [4.898, 2.457, 19.242], [2.138, 2.585, 17.418], [7.42, 2.41, 19.116], [3.299, 7.746, 17.714], [9.51, 0.747, 16.39], [6.464, 10.438, 16.389], [7.614, 10.229, 17.636], [9.28, 8.717, 16.57], [5.847, 9.042, 16.34], [5.068, 6.231, 16.352], [9.526, 5.805, 15.931], [9.088, 1.342, 14.463], [9.4, 6.866, 17.444], [6.476, 4.3, 17.237], [6.439, 5.537, 16.332], [6.478, 7.507, 12.067], [2.74, 1.579, 14.189], [3.433, 2.815, 16.806], [1.467, 1.177, 17.4], [7.267, 6.639, 17.181], [9.164, 10.064, 17.254], [5.622, 0.915, 17.167], [7.212, 0.394, 15.173], [2.034, 7.682, 18.566], [1.649, 2.373, 13.651], [0.298, 2.315, 14.485], [1.141, 3.783, 17.419], [9.858, 10.09, 18.631], [10.168, 0.66, 21.086]]}, "structure_after_r2SCAN": {"cell_angstrom": [10.5, 10.5, 30.0], "elements": "O O O O Si O Si O O O O O Si O O Si Si Si O Si Si O O O Si O Si O O Si O O O Si O O O O O Si Si O O Si O O O O O Si Si O O O O O O Si Si O Si O O O Si Si O O Si O O Si O Hf Hf O O O O O O O O O O O O Hf O O Hf Hf O O O Hf Hf O O Hf O Hf Hf O Hf Hf Hf Hf O O Hf O Hf O O O O O O O O O O Hf O O O O Hf Hf Hf Hf O O O O Hf O Hf O O Hf O O P O O O P O O O O O Nb Nb O P O O O O O P O O P P O O O O", "tags": "0100111100100001010001101111000100100000111011001000101111110001101011012121122222111221122212221112111211211122221211112111212221121222222121111111111111111111111111111111", "positions_angstrom": [[7.958, 3.794, 7.556], [6.358, 8.615, 9.855], [5.118, 6.359, 5.256], [9.864, 5.05, 6.005], [2.91, 9.582, 9.532], [1.053, 2.831, 9.823], [3.466, 4.07, 10.592], [6.135, 10.287, 11.823], [9.252, 0.925, 7.708], [0.346, 1.408, 5.574], [4.816, 4.678, 11.218], [6.62, 9.999, 7.57], [1.799, 3.466, 8.518], [5.679, 4.941, 7.345], [5.818, 0.955, 5.397], [1.272, 5.211, 12.238], [1.825, 1.175, 6.252], [6.826, 8.885, 11.373], [1.164, 7.209, 6.463], [4.845, 2.131, 5.948], [5.746, 4.946, 5.712], [6.553, 3.76, 9.59], [6.193, 2.409, 11.652], [1.703, 10.051, 6.258], [1.892, 1.838, 10.816], [8.791, 6.578, 13.044], [7.814, 6.472, 11.795], [7.367, 4.856, 11.881], [5.318, 7.782, 7.586], [0.31, 5.913, 7.037], [3.46, 8.271, 5.911], [1.099, 1.904, 12.257], [8.858, 8.914, 8.736], [5.643, 9.071, 8.519], [2.792, 8.485, 10.75], [2.117, 8.838, 8.336], [7.311, 4.863, 5.247], [4.976, 3.59, 5.196], [1.847, 2.175, 7.54], [2.095, 8.552, 6.738], [9.457, 7.486, 9.335], [0.603, 9.242, 11.984], [7.528, 0.755, 9.785], [9.296, 1.217, 6.078], [10.276, 4.713, 12.232], [3.322, 3.89, 8.984], [4.357, 10.012, 8.837], [9.771, 6.56, 8.062], [8.378, 6.717, 10.292], [6.4, 3.652, 8.029], [5.002, 7.804, 5.986], [8.697, 2.614, 5.502], [0.362, 7.513, 10.14], [8.28, 0.032, 5.528], [9.952, 0.263, 10.315], [8.367, 1.138, 12.228], [2.214, 5.009, 10.958], [8.884, 0.07, 9.066], [7.015, 1.074, 11.311], [1.47, 6.805, 12.479], [6.719, 10.214, 5.933], [3.318, 1.574, 5.674], [5.481, 2.404, 7.458], [1.866, 4.121, 13.391], [9.727, 10.123, 11.85], [8.514, 4.124, 6.06], [2.236, 0.439, 10.113], [6.064, 8.851, 5.308], [6.246, 3.936, 11.136], [8.436, 9.108, 11.627], [1.253, 4.799, 7.769], [1.336, 7.986, 11.348], [6.399, 2.318, 22.556], [8.886, 9.027, 20.25], [7.864, 2.316, 23.948], [2.151, 8.844, 19.034], [10.262, 4.078, 20.684], [1.146, 5.818, 22.559], [1.146, 9.323, 22.555], [1.149, 2.321, 22.565], [9.122, 9.331, 22.358], [3.91, 7.572, 24.314], [8.734, 7.606, 18.655], [10.324, 2.339, 18.82], [3.293, 2.571, 11.193], [6.716, 4.064, 24.378], [3.873, 9.332, 22.359], [1.049, 0.676, 18.958], [5.06, 4.064, 20.696], [3.908, 4.07, 24.325], [5.286, 7.566, 22.849], [7.869, 5.815, 23.947], [2.313, 2.413, 18.725], [1.471, 7.571, 24.368], [9.124, 2.319, 22.366], [5.28, 0.568, 22.848], [6.278, 3.935, 18.821], [5.245, 9.248, 18.738], [9.964, 10.599, 13.452], [10.53, 0.571, 22.85], [5.076, 0.561, 20.671], [5.396, 7.522, 17.437], [3.863, 9.417, 20.243], [6.722, 7.566, 24.374], [3.881, 5.714, 20.265], [6.247, 0.667, 18.864], [7.869, 9.32, 23.944], [3.642, 2.368, 20.292], [7.787, 0.264, 20.13], [0.893, 7.487, 17.275], [2.618, 5.818, 23.944], [6.396, 9.318, 22.559], [2.617, 2.32, 23.953], [9.156, 4.07, 24.322], [2.57, 0.547, 20.309], [1.465, 0.568, 24.377], [7.041, 5.264, 14.576], [5.275, 5.862, 18.764], [9.992, 5.461, 18.39], [7.777, 4.378, 20.054], [9.156, 0.568, 24.323], [10.338, 7.579, 20.758], [2.527, 4.156, 20.351], [8.919, 6.086, 20.246], [6.713, 0.568, 24.374], [2.227, 6.284, 19.021], [3.907, 0.571, 24.321], [1.468, 4.072, 24.379], [10.534, 7.571, 22.846], [8.919, 2.276, 20.202], [0.954, 4.1, 18.961], [10.532, 4.068, 22.854], [7.67, 7.577, 20.825], [9.123, 5.821, 22.362], [9.161, 7.572, 24.315], [3.876, 5.816, 22.362], [2.618, 9.323, 23.943], [3.874, 2.323, 22.367], [5.281, 4.065, 22.853], [7.935, 2.961, 14.01], [6.397, 5.814, 22.562], [8.951, 4.724, 13.767], [4.45, 7.576, 20.736], [5.021, 2.328, 18.872], [2.327, 2.415, 16.931], [7.522, 2.277, 18.722], [3.401, 7.628, 17.292], [9.479, 0.714, 16.081], [6.484, 10.254, 16.056], [7.656, 10.031, 17.268], [9.382, 8.646, 16.147], [5.861, 8.884, 15.941], [5.152, 6.086, 16.015], [9.604, 5.619, 15.59], [8.805, 1.37, 14.196], [9.495, 6.764, 17.005], [6.667, 4.224, 16.866], [6.547, 5.458, 15.953], [6.532, 7.458, 12.069], [2.157, 1.915, 14.595], [3.713, 2.704, 16.59], [1.663, 0.999, 17.0], [7.376, 6.577, 16.784], [9.223, 9.967, 16.874], [5.672, 0.758, 16.816], [7.198, 0.219, 14.816], [2.131, 7.564, 18.126], [1.319, 2.658, 13.646], [-0.176, 2.822, 14.157], [1.316, 3.603, 16.937], [9.935, 9.977, 18.243], [10.294, 0.569, 20.671]]}, "notes_on_the_results": {"note": "This is one small cell. Its step scatters from cell to cell by 0.6 to 1.2 V, depending on the layer, so only the mean of many is a prediction. A state's shares are as the DFT code divides it among the atoms, and another division would give other shares. In 30 of the 114 cells in the mean, cutting 3 bonds or fewer would part the two films. The other 84 have a mean shift of −0.62 ± 0.10 V."}, "run_times": ["melt and quench of 2 cells with the learned potential PET-MAD, 64 runs (172 atoms): 2,128 to 6,033 s each on 4 vCPUs (AMD EPYC, Intel Xeon).", "r²SCAN relaxation, 127 runs (172 atoms): 105 to 955 s each on 16 vCPUs (AMD EPYC, Intel Xeon).", "HSE06 single point, 3 runs (172 atoms): 422 to 523 s each on 16 vCPUs (AMD EPYC, Intel Xeon)."]}